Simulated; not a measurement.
{"formula": "TcSbO2F8", "space_group": "P2_1/c", "property": "Mössbauer parameters", "of": {"nucleus": "121Sb"}, "method": {"name": "r²SCAN+rVV10", "program": "dft", "known_error": "In our tests its isomer shifts missed 16 measured ones by 0.5 mm/s on average, and its quadrupole couplings missed 83 measured ones of various elements, three of them Sb's, by 10% in the median."}, "notes": ["The parameters are for atoms at rest. Velocities are for the γ ray of 37.13 keV. The coupling is eQVzz, for the ground level's tabulated quadrupole moment Q of −543 mb (Stone, IAEA, INDC(NDS)-0833, 2021).", "The isomer shift is against InSb, from the density at the nucleus by a straight line that is fitted to the measured shifts of 16 sites. In our tests that line put InSb itself at +0.47 mm/s, and not at zero. How well it ranks similar crystals hasn't been tested.", "Spin–orbit coupling is left out, which can move the gradients at and beside Sb. In our tests it moved some heavy elements' by next to nothing, and Bi's in Bi₂Se₃ by over half.", "The remaining notes are on the crystal's structure and ground state.", "The gap of a halide in r²SCAN+rVV10 is typically 25 to 35% too narrow, by our tests."], "values": {"sites": {"Sb": {"isomer_shift_mm_per_s": 9.78, "quadrupole_coupling_mm_per_s": -8.24, "Vzz_1e21_V_per_m2": 18.8, "asymmetry": 0.03, "Vzz_axis": "towards a neighbouring F"}}}, "structure": {"cell": {"a": 7.082, "b": 10.261, "c": 11.381, "beta": 126.04}, "sites": [["Tc", "4e", 0.0022, 0.1725, 0.155], ["Sb", "4e", 0.402, 0.0177, 0.6824], ["O", "4e", 0.053, 0.5259, 0.3144], ["O", "4e", 0.2548, 0.7437, 0.4439], ["F", "4e", 0.0435, 0.1348, 0.0151], ["F", "4e", 0.1296, 0.2507, 0.3292], ["F", "4e", 0.1756, 0.1497, 0.6462], ["F", "4e", 0.1885, 0.6126, 0.1451], ["F", "4e", 0.2825, 0.0186, 0.4859], ["F", "4e", 0.3783, 0.1189, 0.2828], ["F", "4e", 0.3807, 0.6461, 0.7781], ["F", "4e", 0.4765, 0.5148, 0.6203]], "relaxed_in": "r²SCAN+rVV10", "starting_structure": "a measured one from the Crystallography Open Database"}, "ground_state": {"method": "r²SCAN+rVV10", "program": "dft", "energy_above_hull_meV_per_atom": 0, "magnetic_order": "none"}, "notes_on_the_results": {"notes": ["By Löwdin's projections, Sb's valence shell holds 0.88 s and 1.45 p electrons, of which the p orbital along the axis of Vzz holds 0.49 electrons, and the two across it 0.48 each on average. These counts move charge from anions to cations, so they compare only between sites with like neighbours, and to about 0.03 electron. In our tests an imbalance of under 0.2 electron followed the gradient poorly. In a few test crystals an s electron was worth about −19 mm/s of shift, and a p electron +1.", "The remaining notes are on the crystal's structure and ground state.", "Its volume ends 7% smaller than in the measured structure from which it began. The calculation leaves out thermal and zero-point expansion."]}, "run_times": {"this_property": ["r²SCAN+rVV10 single point with electric field gradients (48 atoms, 72 k-points): 48 s on 16 vCPUs (AMD EPYC).", "r²SCAN+rVV10 single point (48 atoms, 72 k-points): 69 s on 16 vCPUs (AMD EPYC).", "Together these used 31 vCPU-minutes."]}}